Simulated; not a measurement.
{"formula": "Ba2ScCl7", "space_group": "P2_1", "property": "relaxed structure and formation energy", "method": {"name": "r²SCAN+rVV10", "program": "dft"}, "notes": ["The hull is built from a list of measured and predicted phases of these elements, in the same method. Most of those were relaxed by a learned potential and then loosely by DFT, which in a few left the potential's cell as it was.", "In our tests the cohesive energies of 22 transition metals missed by 0.4 eV per atom on average, and a compound carries its elements' errors in proportion.", "A label such as Ba1 counts that element's sites, in the structure's order.", "The formation energy is relative to bcc Ba, hcp Sc (ferromagnetic in r²SCAN+rVV10, unlike the real metal; the moments lower that metal by about 40 meV per Sc atom) and Cl₂ molecules.", "The gap of a halide in r²SCAN+rVV10 is typically 25 to 35% too narrow, by our tests."], "values": {"formation_energy_eV_per_atom": -2.814, "energy_above_hull_meV_per_atom": 8, "cohesive_energy_eV_per_atom": 4.6, "band_gap_eV": 3.94, "gap_is_direct": true, "least_direct_gap_eV": 3.94, "density_g_per_cm3": 3.43, "volume_Å3_per_atom": 27.52, "magnetic_order": "none", "dimensions_of_bonding": 3, "is_polar": true, "nearest_neighbours_Å": {"Sc–Cl": 2.41, "Ba–Cl": 2.97}, "neighbours": {"Ba1 and Ba4": "10 Cl at 2.97 to 3.71 Å [1 more Cl at 4.17 to 4.19 Å]", "Ba2": "9 Cl at 3.04 to 3.58 Å", "Ba3": "9 Cl at 3.02 to 3.43 Å", "Sc1 and Sc2": "6 Cl at 2.41 to 2.53 Å [ScCl₆ octahedron, angles 84 to 101°]", "Cl1, Cl4, Cl7, Cl8, Cl12 and Cl14": "1 Sc at 2.48 to 2.53 Å and 3 Ba at 3.15 to 3.58 Å", "Cl2, Cl9, Cl10 and Cl13": "1 Sc at 2.41 to 2.50 Å and 2 Ba at 3.12 to 3.38 Å", "Cl3": "1 Sc at 2.44 Å and 3 Ba (1 at 3.13, 1 at 3.54 and 1 at 3.71 Å)", "Cl5 and Cl6": "3 Ba at 2.97 to 3.06 Å", "Cl11": "1 Sc at 2.51 Å and 3 Ba (1 at 3.16, 1 at 3.19 and 1 at 3.58 Å)"}, "lowest_mixture_of_other_formulas": [{"formula": "BaCl2", "space_group": "Pnma", "share_of_atoms": 0.6, "formation_energy_eV_per_atom": -3.03, "structure_is_from": "the Materials Project"}, {"formula": "ScCl3", "space_group": "R-3", "share_of_atoms": 0.4, "formation_energy_eV_per_atom": -2.51, "structure_is_from": "the Materials Project"}], "energy_above_that_mixture_meV_per_atom": 8}, "structure": {"cell": {"a": 6.849, "b": 13.428, "c": 12.022, "beta": 95.34}, "sites": [["Ba", "2a", 0.1986, 0, 0.2704], ["Ba", "2a", 0.2273, 0.7687, 0.885], ["Ba", "2a", 0.251, 0.4158, 0.3794], ["Ba", "2a", 0.2658, 0.1763, 0.7529], ["Sc", "2a", 0.2854, 0.7092, 0.458], ["Sc", "2a", 0.3113, 0.4745, 0.9522], ["Cl", "2a", 0.0096, 0.8308, 0.4131], ["Cl", "2a", 0.0229, 0.5771, 0.9779], ["Cl", "2a", 0.0393, 0.5862, 0.4984], ["Cl", "2a", 0.0689, 0.3368, 0.8973], ["Cl", "2a", 0.1241, 0.9661, 0.7685], ["Cl", "2a", 0.1325, 0.2184, 0.2725], ["Cl", "2a", 0.2533, 0.6484, 0.2607], ["Cl", "2a", 0.2923, 0.5404, 0.7586], ["Cl", "2a", 0.3684, 0.7774, 0.6421], ["Cl", "2a", 0.3811, 0.4037, 0.1377], ["Cl", "2a", 0.4258, 0.8623, 0.1084], ["Cl", "2a", 0.4452, 0.0822, 0.5173], ["Cl", "2a", 0.4625, 0.1172, 0.9978], ["Cl", "2a", 0.4861, 0.3386, 0.6079]], "relaxed_in": "r²SCAN+rVV10", "before_relaxation": {"source": "a calculated one from the Materials Project", "space_group": "P2_1", "cell": {"a": 7.028, "b": 13.607, "c": 12.369, "beta": 96.27}, "sites": [["Ba", "2a", 0.2061, 0, 0.2666], ["Ba", "2a", 0.238, 0.7687, 0.8781], ["Ba", "2a", 0.2494, 0.4164, 0.3772], ["Ba", "2a", 0.2622, 0.1785, 0.756], ["Sc", "2a", 0.2942, 0.709, 0.4558], ["Sc", "2a", 0.3118, 0.4763, 0.9533], ["Cl", "2a", 0.0277, 0.833, 0.4088], ["Cl", "2a", 0.0338, 0.5808, 0.9773], ["Cl", "2a", 0.0477, 0.5904, 0.4936], ["Cl", "2a", 0.0725, 0.3407, 0.8976], ["Cl", "2a", 0.1231, 0.9673, 0.7675], ["Cl", "2a", 0.1292, 0.2185, 0.2701], ["Cl", "2a", 0.2636, 0.6488, 0.2632], ["Cl", "2a", 0.29, 0.5404, 0.7631], ["Cl", "2a", 0.3746, 0.7768, 0.6381], ["Cl", "2a", 0.382, 0.4078, 0.1371], ["Cl", "2a", 0.4263, 0.8655, 0.104], ["Cl", "2a", 0.4458, 0.08, 0.5165], ["Cl", "2a", 0.4608, 0.1173, 0.9991], ["Cl", "2a", 0.473, 0.3346, 0.6072]]}}, "notes_on_the_results": {"notes": ["DFT reaches this structure both by itself and after a learned potential has taken the relaxation's first steps. No distortion of lower symmetry was looked for, except any that an order of spins or orbitals brings, so the crystal may be unstable against one.", "Through its 9 to 10 Cl, each Ba shares faces with 1 Ba and 1 to 2 Sc, edges with 4 to 6 Ba and 1 to 2 Sc, and corners with 1 to 4 Ba and 1 to 2 Sc. Through its 6 Cl, Sc1 shares faces with 3 Ba, edges with 2 Ba, and corners with 4 Ba. Through its 6 Cl, Sc2 shares faces with 2 Ba, edges with 3 Ba, and corners with 3 Ba.", "Another structure of this formula, one from the Materials Project in space group P2_1/c, is level with the crystal, and has nearly the same volume.", "No moments survive from a start with parallel spins.", "The band gap is direct, at Γ."], "on_the_method": {"known_error": "On compounds with a large volume per atom in our tests, it missed measured formation enthalpies by 0.06 eV per atom and volumes by 1.7% on average. Its competing phases and elements may have used any of our builds. Put on one zero, their energies agreed within 0.13 meV per atom in nine of ten, but about one magnetic run in fifty ended in another state."}}, "run_times": {"relaxation_and_ground_state": ["The learned potential PET-MAD, first guess at the structure, which DFT may not use (40 atoms): 23 s on 4 vCPUs (AMD EPYC).", "r²SCAN+rVV10 single point, 3 runs (40 atoms): from 44 s (8 k-points, spin-polarised) to 63 s (45 k-points) on 4 vCPUs, summing to 2.6 min.", "r²SCAN+rVV10 relaxation, 2 runs (40 atoms): 90 s (6 k-points, 5 steps) and 94 s (8 k-points, 7 steps) on 4 vCPUs (Intel Xeon).", "r²SCAN+rVV10 single point with band energies (40 atoms, 12 k-points, bands at 32 k-points): 4 s on one H100 GPU.", "r²SCAN+rVV10 single point with band energies (40 atoms, 12 k-points, bands at 10 k-points): 89 s on 4 vCPUs (Intel Xeon 6975P-C).", "Together these used 30 vCPU-minutes and 4 s of an H100."]}}